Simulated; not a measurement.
{"formula": "TmCuS2", "space_group": "Pnma", "property": "orbital make-up of the electronic states", "method": {"name": "r²SCAN, with Löwdin's projections of the states", "program": "our DFT code", "known_error": "In our tests on 61 crystals, our DFT code and VASP agreed within 0.05 eV on a centre and 1 point on a share nine times in ten, but another choice of orbitals often changes a share by 10 to 60% of itself, and typically moves a centre by 0.1 eV, or by 0.3 for an early metal's d and 0.7 for a metal's p."}, "notes": ["Our DFT code projects the states on free atoms' orbitals, made orthogonal by Löwdin's method, and our own script averages over energy, so counts and shares are approximate.", "A shell's centre is the mean energy of the middle 80% of its filled states, over all its element's atoms, and its marks are the means around their 10% and 90% points. Its count includes its share of the bonds, so a formally empty shell has one too.", "Energies are from the valence-band top, and states are counted down to −12 eV, or −17 for Tm 5d and S 3p. A shell may have gaps between its marks, so its centre is a mean and needn't be a level. Weight in a distant band can pull a mark far out, and the centre too.", "The shares of the highest filled and the lowest empty state are means over any states that are degenerate with them. Those within 0.3 eV can differ, since a flatter band nearby can outweigh that state.", "The rest of the states lies in shells that aren't named, such as most elements' outer s, or in no orbital, as between the atoms. Most metals' empty p shells aren't projected on, so their neighbours' counts and shares take in part of that weight.", "The d shell of Tm is wide enough to take in part of the neighbours' states, so its weight in the filled states can be too high.", "The remaining notes are on the crystal's structure and ground state.", "Tm is calculated as trivalent, with its 4f electrons held in the core, so their moment and levels are left out. Its PAW file is pslibrary's, regenerated with an added f projector that was set by agreement with VASP.", "Tm's empty 4f level may really lie below the conduction band, and narrow the gap.", "r²SCAN puts Cu's and Ag's filled d levels too high, so such a compound's gap is typically 0.6 to 1.1 eV too narrow, and can close."], "structure": {"cell": {"a": 13.209, "b": 3.896, "c": 6.201}, "sites": [["Tm", "4c", 0.1341, 0.25, -0.0004], ["Cu", "4c", 0.455, 0.25, 0.1201], ["S", "4c", 0.2948, 0.25, 0.2607], ["S", "4c", 0.4601, 0.25, 0.7425]], "relaxed_in": "r²SCAN", "starting_structure": "a measured one from the Crystallography Open Database"}, "values": {"filled_shells": {"Tm 5d": {"electrons_per_atom": 1.9, "centre_eV": null, "lower_mark_eV": null, "upper_mark_eV": -1.0}, "Cu 3d": {"electrons_per_atom": 9.7, "centre_eV": -1.85, "lower_mark_eV": -3.7, "upper_mark_eV": -0.6}, "S 3p": {"electrons_per_atom": 4.8, "centre_eV": -3.33, "lower_mark_eV": -5.2, "upper_mark_eV": -0.8}}, "shares_within_0.3_eV_of_the_valence_band_top_percent": {"S 3p": 51, "Cu 3d": 44, "Tm 5d": 3, "the rest": 2}, "shares_within_0.3_eV_of_the_conduction_band_bottom_percent": {"Tm 5d": 66, "S 3p": 9, "Cu 3d": 6, "the rest": 19}, "shares_of_the_highest_filled_state_percent": {"S 3p": 56, "Cu 3d": 43, "Tm 5d": 1, "the rest": 1}, "shares_of_the_lowest_empty_state_percent": {"Tm 5d": 66, "S 3p": 8, "Cu 3d": 6, "the rest": 21}}, "ground_state": {"method": "r²SCAN", "program": "our DFT code", "energy_above_hull_meV_per_atom": 0, "magnetic_order_without_4f_moments": "none"}, "notes_on_the_results": {"notes": ["Part of Tm 5d lies far down, among the s bands, which pull its lower mark down to −12.9 eV, and can pull its centre too, which comes out at −4.35 eV, so neither is given as a value."]}, "run_times": {"this_property": ["Our DFT code, r²SCAN single point with density of states (16 atoms, 84 k-points, 630-point k-mesh for the density of states): 38 s on 16 vCPUs (AMD EPYC)."]}}